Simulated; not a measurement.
{"formula": "Ba6PuO8", "space_group": "Fm-3m", "property": "magnetic ground state among collinear orders", "method": {"name": "r²SCAN+U (U = 1 eV on Pu)", "program": "dft", "known_error": "Our tests don't give its error for the magnetic order of a compound of Np or Pu, and it can choose the wrong order, or give one to a crystal that really has none."}, "notes": ["The moments are spins alone, and a site's is that within a sphere whose radius is about 0.4 of its atom's shortest bond.", "The values with spin–orbit coupling rest on a further run, with no atom moved and the spins started along c. All the others leave it out. A small change in an actinide's spin doesn't show that the coupling matters little.", "The moments on plutonium are the spins alone, without the orbital moment, which opposes the spin and is usually as large or larger. The real moments on plutonium, and their order, may be quite different, or they may vanish.", "With spin–orbit coupling a gap in r²SCAN+U is usually too narrow, so it needn't be nearer the real one than the gap without."], "caution": "Some of these results are doubtful; see the notes after them.", "values": {"magnetic_order": "ferromagnetic", "kind_of_order_is_decided_in_this_method": false, "net_moment_μB_per_formula_unit": 4.0, "magnetisation_T": 0.14, "site_moments_μB": {"Pu": 3.59}, "with_spin_orbit": {"sizes_of_spin_moments_μB": {"Pu": 3.41}, "net_spin_moment_μB_per_formula_unit": 3.84}, "without_it_on_the_same_k_points": {"sizes_of_spin_moments_μB": {"Pu": 3.59}, "net_spin_moment_μB_per_formula_unit": 4.0}, "list_of_orders": [{"order": "parallel spins", "energy_meV_per_magnetic_atom": 0}, {"order": "spins opposed in half of the Pu–Pu pairs at 7.71 Å", "energy_meV_per_magnetic_atom": 0.0}, {"order": "spins opposed in 2/3 of the Pu–Pu pairs at 7.71 Å", "energy_meV_per_magnetic_atom": 0.1}]}, "structure": {"cell": {"a": 10.903}, "sites": [["Ba", "24d", 0, 0.25, 0.25], ["Pu", "4a", 0, 0, 0], ["O", "8c", 0.25, 0.25, 0.25], ["O", "24e", 0.2081, 0, 0]], "relaxed_in": "r²SCAN+U (U = 1 eV on Pu)", "starting_structure": "a calculated one from the Alexandria database"}, "ground_state": {"method": "r²SCAN+U", "program": "dft", "energy_above_hull_meV_per_atom": 20}, "notes_on_the_results": {"notes": ["By their coarse meshes of k-points, the list's energies can be several meV off.", "The magnetic order is undecided, since the lowest states are too close to rank with confidence. One of them has opposed spins and no net moment, and the values are for another. The spins lie 7.7 Å or more apart and hardly couple, so they would be paramagnetic at all but the lowest temperatures.", "This is the lowest state found from three collinear starts. The list's distances and energies, per Pu, are from rougher runs with fewer k-points, on the structure relaxed from parallel spins. With the full k-points, and relaxed only where that promised a gain, the best other state lies 0.1 meV per Pu higher. The gap depends on the order: in r²SCAN+U and on the same k-points, another state, with opposed spins and no net moment, has a gap that is 0.07 eV wider. In the rougher runs, an opposed order at +0.1 meV per Pu has a gap in r²SCAN+U that is 0.13 eV wider than parallel spins'.", "The electrons with a U may settle in several states, and this is the lowest that a search found in this cell. The orbitals with a U have less symmetry than the starting structure, and the atoms were free to follow. A run that starts from free atoms' orbitals, with high parallel spins, ends instead in another insulating state. That lies 6 meV per atom above the lowest state that a search of the orbitals finds, with both on a starting guess that a learned potential had relaxed and DFT hadn't."]}}